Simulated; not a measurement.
{"formula": "HfOSCl6", "space_group": "P2_1/c", "property": "Bader charges", "method": {"name": "r²SCAN+rVV10, with Bader's analysis of the density", "program": "our DFT code", "known_error": "In our tests on over 100 crystals, our DFT code's and VASP's mean charges of an element differed by 0.01 e in the median, and by about 0.3 e at most, in perchlorates, where our DFT code's match a calculation with all the electrons."}, "notes": ["Sites are numbered by element in the order of the structure's list, and are given only where an element's atoms differ by 0.05 e or more.", "A Bader charge is not an oxidation state: in a salt it's usually smaller, and in an alloy it also counts how the atoms share the space.", "Our own script averages the atoms' charges, and gives any maximum of the density on a bond between two like atoms of a non-metal or metalloid to those atoms.", "The values leave out spin–orbit coupling.", "The remaining notes are on the crystal's structure and ground state.", "In a crystal of molecules, the gap in r²SCAN+rVV10 was typically 35 to 45% narrower than by G₀W₀ in our tests."], "structure": {"cell": {"a": 6.552, "b": 21.55, "c": 7.091, "beta": 115.14}, "sites": [["Hf", "4e", -0.0024, 0.0756, 0.1547], ["O", "4e", 0.2398, 0.6022, 0.6685], ["S", "4e", 0.398, 0.6417, 0.8373], ["Cl", "4e", 0.1862, 0.1705, 0.177], ["Cl", "4e", 0.2132, 0.0274, 0.9607], ["Cl", "4e", 0.2261, 0.7228, 0.8216], ["Cl", "4e", 0.2516, 0.0329, 0.4713], ["Cl", "4e", 0.2692, 0.6119, 0.2327], ["Cl", "4e", 0.3719, 0.1739, 0.7641]], "relaxed_in": "r²SCAN+rVV10", "starting_structure": "a measured one from the Crystallography Open Database"}, "values": {"mean_charges_e": {"Hf": 2.51, "O": -1.33, "S": 1.72, "Cl": -0.48}, "charges_of_unlike_sites_e": {"Cl1": -0.62, "Cl2": -0.66, "Cl3": -0.2, "Cl4": -0.6, "Cl5": -0.61, "Cl6": -0.19}, "mean_basin_volumes_Å3": {"Hf": 11.4, "O": 15.5, "S": 13.3, "Cl": 30.7}}, "ground_state": {"method": "r²SCAN+rVV10", "program": "our DFT code", "energy_above_hull_meV_per_atom": 0, "magnetic_order": "none"}, "notes_on_the_results": {"notes": ["The remaining notes are on the crystal's structure and ground state.", "Its volume ends 5% smaller than in the measured structure from which it began. The calculation leaves out thermal and zero-point expansion."]}, "run_times": {"this_property": ["Our DFT code, r²SCAN+rVV10 single point with Bader charges (36 atoms, 60 k-points): 42 s on 16 vCPUs (Intel Xeon)."]}}